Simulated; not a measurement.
{"series": "Adatoms at a close-packed step of Ag(100)", "what_changes": "the adatom", "about": "These values are gathered from the members' own records, and the series may have further members that aren't given here. A pair of members is compared in the methods that have both. The methods disagree on it if two put it in opposite orders, each by more than any stated margin, and it's otherwise too close to tell if one is within that margin. Signs are counted likewise. A percentage is null where the mean size is within the margin. Agreement between methods doesn't show that they're right.", "quantities": [{"quantity": "barrier for hopping along the step's foot, in eV", "methods_and_checks": ["Plane-wave PAW in the DFT code. Sites and paths were searched on a learned potential that was corrected to each member's first method, and were converged in every semilocal one, while any hybrid's values are single points. The steps lie only four to six rows apart, and wider terraces weren't tried. That, the slab's thinness and its k-mesh can each move a small value by a large part of itself. A barrier for hopping is the highest saddle on the lowest route that was found from the adatom's lowest site to a copy of it, less that site's energy. Against 5 measured barriers along steps, r²SCAN+rVV10's median error is 35% (0.27 eV), and against 10 measured Ehrlich–Schwoebel barriers it is 0.15 eV (120% of their mean size), with 0.68 eV the worst. PBEsol's are 39% and 136%, and RPBE's 30% and 98%. Always guessing the median measured value would err by 18% and 0.05 eV (44%), so both miss our marks. It was noticed afterwards that one measured descent probably counts from a trap at the step's brink. Counted so, r²SCAN+rVV10's median error falls to 0.10 eV (85%), which still misses. Real steps have kinks, at which descent can be easier."], "members": [{"member": "Mg", "r²SCAN+rVV10": 0.258, "PBEsol": 0.276, "RPBE": 0.232}, {"member": "Al", "r²SCAN+rVV10": 0.419, "PBEsol": 0.449, "RPBE": 0.385}, {"member": "Ti", "note": "Its own record lists a doubt, and the adatom is only metastable on the surface.", "r²SCAN+rVV10": 0.311, "PBEsol": 0.398, "RPBE": 0.307}, {"member": "Cr", "r²SCAN+rVV10": 0.291, "PBEsol": 0.345, "RPBE": 0.27}, {"member": "Mn", "r²SCAN+rVV10": 0.337, "PBEsol": 0.404, "RPBE": 0.313}, {"member": "Fe", "note": "Its own record lists a doubt, and the adatom is only metastable on the surface.", "r²SCAN+rVV10": 0.375, "PBEsol": 0.457, "RPBE": 0.327}, {"member": "Co", "r²SCAN+rVV10": 0.432, "PBEsol": 0.503, "RPBE": 0.368}, {"member": "Ni", "note": "Its own record lists a doubt, and the adatom is only metastable on the surface.", "r²SCAN+rVV10": 0.454, "PBEsol": 0.585, "RPBE": 0.466}, {"member": "Cu", "r²SCAN+rVV10": 0.44, "PBEsol": 0.459, "RPBE": 0.341}, {"member": "Zn", "note": "Its own record lists a doubt.", "r²SCAN+rVV10": 0.329, "PBEsol": 0.354, "RPBE": 0.216}, {"member": "Zr", "note": "Its own record lists a doubt, and the adatom is only metastable on the surface.", "r²SCAN+rVV10": 0.316, "PBEsol": 0.449, "RPBE": 0.328}, {"member": "Nb", "note": "Its own record lists a doubt, and the adatom is only metastable on the surface.", "r²SCAN+rVV10": 0.341, "PBEsol": 0.431, "RPBE": 0.337}, {"member": "Mo", "note": "Its own record lists a doubt, and the adatom is only metastable on the surface.", "r²SCAN+rVV10": 0.294, "PBEsol": 0.391, "RPBE": 0.282}, {"member": "Ru", "note": "Its own record lists a doubt, and the adatom is only metastable on the surface.", "r²SCAN+rVV10": 0.457, "PBEsol": 0.556, "RPBE": 0.436}, {"member": "Rh", "note": "Its own record lists a doubt, and the adatom is only metastable on the surface.", "r²SCAN+rVV10": 0.516, "PBEsol": 0.609, "RPBE": 0.505}, {"member": "Pd", "r²SCAN+rVV10": 0.462, "PBEsol": 0.486, "RPBE": 0.375}, {"member": "Ag", "r²SCAN+rVV10": 0.316, "PBEsol": 0.332, "RPBE": 0.22}, {"member": "In", "r²SCAN+rVV10": 0.228, "PBEsol": 0.244, "RPBE": 0.158}, {"member": "Sn", "r²SCAN+rVV10": 0.323, "PBEsol": 0.334, "RPBE": 0.288}, {"member": "Sb", "r²SCAN+rVV10": 0.376, "PBEsol": 0.4, "RPBE": 0.346}, {"member": "W", "note": "Its own record lists a doubt, and the adatom is only metastable on the surface.", "r²SCAN+rVV10": 0.409, "PBEsol": 0.518, "RPBE": 0.383}, {"member": "Ir", "note": "Its own record lists a doubt, and the adatom is only metastable on the surface.", "r²SCAN+rVV10": 0.622, "PBEsol": 0.725, "RPBE": 0.615}, {"member": "Pt", "note": "Its own record lists a doubt, and the adatom is only metastable on the surface.", "r²SCAN+rVV10": 0.588, "PBEsol": 0.607, "RPBE": 0.492}, {"member": "Au", "r²SCAN+rVV10": 0.375, "PBEsol": 0.395, "RPBE": 0.266}, {"member": "Bi", "r²SCAN+rVV10": 0.314, "PBEsol": 0.329, "RPBE": 0.283}], "agreement": {"margin": 0.02, "all methods": {"on_each_member's_sign": {"agree": 25, "disagree": 0}, "on_each_pair's_order": {"agree": 221, "disagree": 17, "too_close_to_tell": 62}}, "PBEsol against r²SCAN+rVV10": {"on_each_member's_sign": {"agree": 25, "disagree": 0}, "on_each_pair's_order": {"agree": 232, "disagree": 10, "too_close_to_tell": 58}, "mean_difference": 0.0581, "mean_absolute_difference_as_percent_of_the_mean_size": 15.2, "mean_absolute_difference_in_changes_between_members_as_percent_of_their_mean_size": 42.8}, "RPBE against r²SCAN+rVV10": {"on_each_member's_sign": {"agree": 25, "disagree": 0}, "on_each_pair's_order": {"agree": 228, "disagree": 11, "too_close_to_tell": 61}, "mean_difference": -0.0418, "mean_absolute_difference_as_percent_of_the_mean_size": 11.4, "mean_absolute_difference_in_changes_between_members_as_percent_of_their_mean_size": 40.3}}}, {"quantity": "Ehrlich–Schwoebel barrier, by a hop, in eV", "methods_and_checks": ["Plane-wave PAW in the DFT code. Sites and paths were searched on a learned potential that was corrected to each member's first method, and were converged in every semilocal one, while any hybrid's values are single points. The steps lie only four to six rows apart, and wider terraces weren't tried. That, the slab's thinness and its k-mesh can each move a small value by a large part of itself. An Ehrlich–Schwoebel barrier is the descent's saddle less that of the terrace's hop. Against 5 measured barriers along steps, r²SCAN+rVV10's median error is 35% (0.27 eV), and against 10 measured Ehrlich–Schwoebel barriers it is 0.15 eV (120% of their mean size), with 0.68 eV the worst. PBEsol's are 39% and 136%, and RPBE's 30% and 98%. Always guessing the median measured value would err by 18% and 0.05 eV (44%), so both miss our marks. It was noticed afterwards that one measured descent probably counts from a trap at the step's brink. Counted so, r²SCAN+rVV10's median error falls to 0.10 eV (85%), which still misses. Real steps have kinks, at which descent can be easier."], "members": [{"member": "Mg", "r²SCAN+rVV10": 0.294, "PBEsol": 0.302, "RPBE": 0.186}, {"member": "Al", "r²SCAN+rVV10": 0.256, "PBEsol": 0.257, "RPBE": 0.206}, {"member": "Ti", "note": "Its own record lists a doubt, and the adatom is only metastable on the surface.", "r²SCAN+rVV10": 0.42, "PBEsol": 0.531, "RPBE": 0.349}, {"member": "Cr", "r²SCAN+rVV10": 0.292, "PBEsol": 0.302, "RPBE": 0.188}, {"member": "Mn", "r²SCAN+rVV10": 0.295, "PBEsol": 0.318, "RPBE": 0.193}, {"member": "Fe", "note": "Its own record lists a doubt, and the adatom is only metastable on the surface.", "r²SCAN+rVV10": 0.324, "PBEsol": 0.335, "RPBE": 0.19}, {"member": "Co", "r²SCAN+rVV10": 0.305, "PBEsol": 0.297, "RPBE": 0.157}, {"member": "Ni", "note": "Its own record lists a doubt, and the adatom is only metastable on the surface.", "r²SCAN+rVV10": 0.232, "PBEsol": 0.303, "RPBE": 0.128}, {"member": "Cu", "r²SCAN+rVV10": 0.252, "PBEsol": 0.218, "RPBE": 0.112}, {"member": "Zn", "note": "Its own record lists a doubt.", "r²SCAN+rVV10": 0.149, "PBEsol": 0.134, "RPBE": 0.065}, {"member": "Zr", "note": "Its own record lists a doubt, and the adatom is only metastable on the surface.", "r²SCAN+rVV10": 0.635}, {"member": "Nb", "note": "Its own record lists a doubt, and the adatom is only metastable on the surface.", "r²SCAN+rVV10": 0.465, "PBEsol": 0.544, "RPBE": 0.385}, {"member": "Mo", "note": "Its own record lists a doubt, and the adatom is only metastable on the surface.", "r²SCAN+rVV10": 0.314, "PBEsol": 0.345, "RPBE": 0.203}, {"member": "Ru", "note": "Its own record lists a doubt, and the adatom is only metastable on the surface.", "r²SCAN+rVV10": 0.399, "PBEsol": 0.419, "RPBE": 0.234}, {"member": "Rh", "note": "Its own record lists a doubt, and the adatom is only metastable on the surface.", "r²SCAN+rVV10": 0.302, "PBEsol": 0.436, "RPBE": 0.185}, {"member": "Pd", "r²SCAN+rVV10": 0.336, "PBEsol": 0.306, "RPBE": 0.172}, {"member": "Ag", "r²SCAN+rVV10": 0.267, "PBEsol": 0.223, "RPBE": 0.109}, {"member": "In", "r²SCAN+rVV10": 0.236, "PBEsol": 0.213, "RPBE": 0.168}, {"member": "Sn", "r²SCAN+rVV10": 0.382, "PBEsol": 0.367, "RPBE": 0.303}, {"member": "Sb", "r²SCAN+rVV10": 0.39, "PBEsol": 0.385, "RPBE": 0.3}, {"member": "Ir", "note": "Its own record lists a doubt, and the adatom is only metastable on the surface.", "r²SCAN+rVV10": 0.365, "PBEsol": 0.487, "RPBE": 0.197}, {"member": "Pt", "note": "Its own record lists a doubt, and the adatom is only metastable on the surface.", "r²SCAN+rVV10": 0.447, "PBEsol": 0.392, "RPBE": 0.253}, {"member": "Au", "r²SCAN+rVV10": 0.229, "PBEsol": 0.179, "RPBE": 0.066}, {"member": "Bi", "r²SCAN+rVV10": 0.395, "PBEsol": 0.408, "RPBE": 0.309}], "agreement": {"margin": 0.02, "all methods": {"on_each_member's_sign": {"agree": 23, "disagree": 0}, "on_each_pair's_order": {"agree": 164, "disagree": 27, "too_close_to_tell": 62}}, "PBEsol against r²SCAN+rVV10": {"on_each_member's_sign": {"agree": 23, "disagree": 0}, "on_each_pair's_order": {"agree": 189, "disagree": 15, "too_close_to_tell": 49}, "mean_difference": 0.0154, "mean_absolute_difference_as_percent_of_the_mean_size": 12.4, "mean_absolute_difference_in_changes_between_members_as_percent_of_their_mean_size": 65.7}, "RPBE against r²SCAN+rVV10": {"on_each_member's_sign": {"agree": 23, "disagree": 0}, "on_each_pair's_order": {"agree": 180, "disagree": 10, "too_close_to_tell": 63}, "mean_difference": -0.117, "mean_absolute_difference_as_percent_of_the_mean_size": 36.6, "mean_absolute_difference_in_changes_between_members_as_percent_of_their_mean_size": 50.1}}}, {"quantity": "Ehrlich–Schwoebel barrier, by exchange, in eV", "methods_and_checks": ["Plane-wave PAW in the DFT code. Sites and paths were searched on a learned potential that was corrected to each member's first method, and were converged in every semilocal one, while any hybrid's values are single points. The steps lie only four to six rows apart, and wider terraces weren't tried. That, the slab's thinness and its k-mesh can each move a small value by a large part of itself. An Ehrlich–Schwoebel barrier is the descent's saddle less that of the terrace's hop. Against 5 measured barriers along steps, r²SCAN+rVV10's median error is 35% (0.27 eV), and against 10 measured Ehrlich–Schwoebel barriers it is 0.15 eV (120% of their mean size), with 0.68 eV the worst. PBEsol's are 39% and 136%, and RPBE's 30% and 98%. Always guessing the median measured value would err by 18% and 0.05 eV (44%), so both miss our marks. It was noticed afterwards that one measured descent probably counts from a trap at the step's brink. Counted so, r²SCAN+rVV10's median error falls to 0.10 eV (85%), which still misses. Real steps have kinks, at which descent can be easier."], "members": [{"member": "Mg", "r²SCAN+rVV10": 0.145, "PBEsol": 0.148, "RPBE": 0.005}, {"member": "Al", "r²SCAN+rVV10": -0.284, "PBEsol": -0.317, "RPBE": -0.354}, {"member": "Ti", "note": "Its own record lists a doubt, and the adatom is only metastable on the surface.", "r²SCAN+rVV10": -0.116, "PBEsol": -0.264, "RPBE": -0.308}, {"member": "Cr", "r²SCAN+rVV10": 0.072, "PBEsol": -0.026, "RPBE": -0.084}, {"member": "Mn", "r²SCAN+rVV10": -0.016, "PBEsol": -0.123, "RPBE": -0.147}, {"member": "Fe", "note": "Its own record lists a doubt, and the adatom is only metastable on the surface.", "r²SCAN+rVV10": -0.23, "PBEsol": -0.344, "RPBE": -0.315}, {"member": "Co", "r²SCAN+rVV10": -0.274, "PBEsol": -0.415, "RPBE": -0.323}, {"member": "Ni", "note": "Its own record lists a doubt, and the adatom is only metastable on the surface.", "r²SCAN+rVV10": -0.329, "PBEsol": -0.596, "RPBE": -0.506}, {"member": "Cu", "r²SCAN+rVV10": -0.273, "PBEsol": -0.253, "RPBE": -0.204}, {"member": "Zn", "note": "Its own record lists a doubt.", "r²SCAN+rVV10": 0.074, "PBEsol": 0.087, "RPBE": 0.18}, {"member": "Zr", "note": "Its own record lists a doubt, and the adatom is only metastable on the surface.", "r²SCAN+rVV10": -0.226}, {"member": "Nb", "note": "Its own record lists a doubt, and the adatom is only metastable on the surface.", "r²SCAN+rVV10": -0.196, "PBEsol": -0.328, "RPBE": -0.313}, {"member": "Mo", "note": "Its own record lists a doubt, and the adatom is only metastable on the surface.", "r²SCAN+rVV10": 0.057, "PBEsol": -0.157, "RPBE": -0.108}, {"member": "Ru", "note": "Its own record lists a doubt, and the adatom is only metastable on the surface.", "r²SCAN+rVV10": -0.374, "PBEsol": -0.636, "RPBE": -0.526}, {"member": "Rh", "note": "Its own record lists a doubt, and the adatom is only metastable on the surface.", "r²SCAN+rVV10": -0.551, "PBEsol": -0.695, "RPBE": -0.621}, {"member": "Pd", "r²SCAN+rVV10": -0.411, "PBEsol": -0.395, "RPBE": -0.346}, {"member": "Ag", "r²SCAN+rVV10": 0.06, "PBEsol": 0.091, "RPBE": 0.12}, {"member": "In", "r²SCAN+rVV10": 0.072, "PBEsol": 0.101, "RPBE": 0.103}, {"member": "Sn", "r²SCAN+rVV10": -0.252, "PBEsol": -0.246, "RPBE": -0.275}, {"member": "Sb", "r²SCAN+rVV10": -0.249, "PBEsol": -0.266, "RPBE": -0.264}, {"member": "Ir", "note": "Its own record lists a doubt, and the adatom is only metastable on the surface.", "r²SCAN+rVV10": -0.739, "PBEsol": -0.947, "RPBE": -0.822}, {"member": "Pt", "note": "Its own record lists a doubt, and the adatom is only metastable on the surface.", "r²SCAN+rVV10": -0.733, "PBEsol": -0.708, "RPBE": -0.636}, {"member": "Au", "r²SCAN+rVV10": -0.068, "PBEsol": -0.047, "RPBE": 0.066}, {"member": "Bi", "r²SCAN+rVV10": -0.178, "PBEsol": -0.186, "RPBE": -0.221}], "agreement": {"margin": 0.02, "all methods": {"on_each_member's_sign": {"agree": 18, "disagree": 3, "too_close_to_tell": 2}, "on_each_pair's_order": {"agree": 202, "disagree": 23, "too_close_to_tell": 28}}, "PBEsol against r²SCAN+rVV10": {"on_each_member's_sign": {"agree": 20, "disagree": 2, "too_close_to_tell": 1}, "on_each_pair's_order": {"agree": 215, "disagree": 12, "too_close_to_tell": 26}, "mean_difference": -0.0752, "mean_absolute_difference_as_percent_of_the_mean_size": 35.8, "mean_absolute_difference_in_changes_between_members_as_percent_of_their_mean_size": 40.2}, "RPBE against r²SCAN+rVV10": {"on_each_member's_sign": {"agree": 18, "disagree": 3, "too_close_to_tell": 2}, "on_each_pair's_order": {"agree": 206, "disagree": 20, "too_close_to_tell": 27}, "mean_difference": -0.0481, "mean_absolute_difference_as_percent_of_the_mean_size": 38.8, "mean_absolute_difference_in_changes_between_members_as_percent_of_their_mean_size": 41.7}}}, {"quantity": "energy at the step's foot, from the terrace, in eV", "methods_and_checks": ["Plane-wave PAW in the DFT code. Sites and paths were searched on a learned potential that was corrected to each member's first method, and were converged in every semilocal one, while any hybrid's values are single points. The steps lie only four to six rows apart, and wider terraces weren't tried. That, the slab's thinness and its k-mesh can each move a small value by a large part of itself. It is negative where the step's foot binds the adatom more strongly than the terrace does. It wasn't checked against measurements."], "members": [{"member": "Mg", "r²SCAN+rVV10": -0.363, "PBEsol": -0.376, "RPBE": -0.289}, {"member": "Al", "r²SCAN+rVV10": -0.328, "PBEsol": -0.344, "RPBE": -0.255}, {"member": "Ti", "note": "Its own record lists a doubt, and the adatom is only metastable on the surface.", "r²SCAN+rVV10": -0.477, "PBEsol": -0.534, "RPBE": -0.4}, {"member": "Cr", "r²SCAN+rVV10": -0.397, "PBEsol": -0.418, "RPBE": -0.3}, {"member": "Mn", "r²SCAN+rVV10": -0.395, "PBEsol": -0.417, "RPBE": -0.306}, {"member": "Fe", "note": "Its own record lists a doubt, and the adatom is only metastable on the surface.", "r²SCAN+rVV10": -0.388, "PBEsol": -0.381, "RPBE": -0.285}, {"member": "Co", "r²SCAN+rVV10": -0.378, "PBEsol": -0.377, "RPBE": -0.27}, {"member": "Ni", "note": "Its own record lists a doubt, and the adatom is only metastable on the surface.", "r²SCAN+rVV10": -0.337, "PBEsol": -0.382, "RPBE": -0.263}, {"member": "Cu", "r²SCAN+rVV10": -0.312, "PBEsol": -0.306, "RPBE": -0.193}, {"member": "Zn", "note": "Its own record lists a doubt.", "r²SCAN+rVV10": -0.271, "PBEsol": -0.267, "RPBE": -0.162}, {"member": "Zr", "note": "Its own record lists a doubt, and the adatom is only metastable on the surface.", "r²SCAN+rVV10": -0.63, "PBEsol": -0.713, "RPBE": -0.536}, {"member": "Nb", "note": "Its own record lists a doubt, and the adatom is only metastable on the surface.", "r²SCAN+rVV10": -0.546, "PBEsol": -0.602, "RPBE": -0.429}, {"member": "Mo", "note": "Its own record lists a doubt, and the adatom is only metastable on the surface.", "r²SCAN+rVV10": -0.449, "PBEsol": -0.516, "RPBE": -0.339}, {"member": "Ru", "note": "Its own record lists a doubt, and the adatom is only metastable on the surface.", "r²SCAN+rVV10": -0.487, "PBEsol": -0.488, "RPBE": -0.364}, {"member": "Rh", "note": "Its own record lists a doubt, and the adatom is only metastable on the surface.", "r²SCAN+rVV10": -0.478, "PBEsol": -0.471, "RPBE": -0.318}, {"member": "Pd", "r²SCAN+rVV10": -0.409, "PBEsol": -0.393, "RPBE": -0.247}, {"member": "Ag", "r²SCAN+rVV10": -0.319, "PBEsol": -0.303, "RPBE": -0.166}, {"member": "In", "r²SCAN+rVV10": -0.313, "PBEsol": -0.312, "RPBE": -0.189}, {"member": "Sn", "r²SCAN+rVV10": -0.292, "PBEsol": -0.3, "RPBE": -0.179}, {"member": "Sb", "r²SCAN+rVV10": -0.203, "PBEsol": -0.207, "RPBE": -0.074}, {"member": "Hf", "note": "Its own record lists a doubt, and the adatom is only metastable on the surface.", "r²SCAN+rVV10": -0.634, "PBEsol": -0.69}, {"member": "W", "note": "Its own record lists a doubt, and the adatom is only metastable on the surface.", "r²SCAN+rVV10": -0.525, "PBEsol": -0.576, "RPBE": -0.389}, {"member": "Ir", "note": "Its own record lists a doubt, and the adatom is only metastable on the surface.", "r²SCAN+rVV10": -0.503, "PBEsol": -0.513, "RPBE": -0.346}, {"member": "Pt", "note": "Its own record lists a doubt, and the adatom is only metastable on the surface.", "r²SCAN+rVV10": -0.447, "PBEsol": -0.426, "RPBE": -0.262}, {"member": "Au", "r²SCAN+rVV10": -0.293, "PBEsol": -0.278, "RPBE": -0.121}, {"member": "Bi", "r²SCAN+rVV10": -0.235, "PBEsol": -0.24, "RPBE": -0.101}], "agreement": {"margin": 0.02, "all methods": {"on_each_member's_sign": {"agree": 26, "disagree": 0}, "on_each_pair's_order": {"agree": 264, "disagree": 11, "too_close_to_tell": 50}}, "PBEsol against r²SCAN+rVV10": {"on_each_member's_sign": {"agree": 26, "disagree": 0}, "on_each_pair's_order": {"agree": 280, "disagree": 3, "too_close_to_tell": 42}, "mean_difference": -0.0162, "mean_absolute_difference_as_percent_of_the_mean_size": 5.9, "mean_absolute_difference_in_changes_between_members_as_percent_of_their_mean_size": 25.3}, "RPBE against r²SCAN+rVV10": {"on_each_member's_sign": {"agree": 25, "disagree": 0}, "on_each_pair's_order": {"agree": 244, "disagree": 10, "too_close_to_tell": 46}, "mean_difference": 0.12, "mean_absolute_difference_as_percent_of_the_mean_size": 30.6, "mean_absolute_difference_in_changes_between_members_as_percent_of_their_mean_size": 30.7}}}, {"quantity": "adsorption energy at the step's foot, in eV", "methods_and_checks": ["Plane-wave PAW in the DFT code. Sites and paths were searched on a learned potential that was corrected to each member's first method, and were converged in every semilocal one, while any hybrid's values are single points. The steps lie only four to six rows apart, and wider terraces weren't tried. That, the slab's thinness and its k-mesh can each move a small value by a large part of itself. An adsorption energy is from the clean slab and the free atom, and is negative where the atom binds. Against 26 measured adsorption energies of metal atoms, nearly all on metals, r²SCAN+rVV10's median error is 26% (0.53 eV; always guessing the measured median gives 15%), and it binds too strongly in 21. That misses our mark of 10%."], "members": [{"member": "Mg", "r²SCAN+rVV10": -2.124, "PBEsol": -2.166, "RPBE": -1.4}, {"member": "Al", "r²SCAN+rVV10": -3.589, "PBEsol": -3.816, "RPBE": -2.852}, {"member": "Ti", "note": "Its own record lists a doubt, and the adatom is only metastable on the surface.", "r²SCAN+rVV10": -3.258, "PBEsol": -3.938, "RPBE": -2.797}, {"member": "Cr", "r²SCAN+rVV10": -2.47, "PBEsol": -2.726, "RPBE": -1.894}, {"member": "Mn", "r²SCAN+rVV10": -2.708, "PBEsol": -3.002, "RPBE": -1.972}, {"member": "Fe", "note": "Its own record lists a doubt, and the adatom is only metastable on the surface.", "r²SCAN+rVV10": -3.035, "PBEsol": -3.389, "RPBE": -2.261}, {"member": "Co", "r²SCAN+rVV10": -3.285, "PBEsol": -3.515, "RPBE": -2.378}, {"member": "Ni", "note": "Its own record lists a doubt, and the adatom is only metastable on the surface.", "r²SCAN+rVV10": -3.281, "PBEsol": -3.921, "RPBE": -2.654}, {"member": "Cu", "r²SCAN+rVV10": -3.367, "PBEsol": -3.355, "RPBE": -2.348}, {"member": "Zn", "note": "Its own record lists a doubt.", "r²SCAN+rVV10": -1.68, "PBEsol": -1.655, "RPBE": -0.725}, {"member": "Zr", "note": "Its own record lists a doubt, and the adatom is only metastable on the surface.", "r²SCAN+rVV10": -3.917, "PBEsol": -4.842, "RPBE": -3.355}, {"member": "Nb", "note": "Its own record lists a doubt, and the adatom is only metastable on the surface.", "r²SCAN+rVV10": -3.426, "PBEsol": -4.101, "RPBE": -2.868}, {"member": "Mo", "note": "Its own record lists a doubt, and the adatom is only metastable on the surface.", "r²SCAN+rVV10": -2.569, "PBEsol": -3.016, "RPBE": -1.946}, {"member": "Ru", "note": "Its own record lists a doubt, and the adatom is only metastable on the surface.", "r²SCAN+rVV10": -3.495, "PBEsol": -4.092, "RPBE": -2.669}, {"member": "Rh", "note": "Its own record lists a doubt, and the adatom is only metastable on the surface.", "r²SCAN+rVV10": -3.743, "PBEsol": -4.547, "RPBE": -3.079}, {"member": "Pd", "r²SCAN+rVV10": -3.893, "PBEsol": -3.817, "RPBE": -2.629}, {"member": "Ag", "r²SCAN+rVV10": -2.916, "PBEsol": -2.834, "RPBE": -1.818}, {"member": "In", "r²SCAN+rVV10": -3.045, "PBEsol": -3.125, "RPBE": -2.115}, {"member": "Sn", "r²SCAN+rVV10": -3.788, "PBEsol": -3.995, "RPBE": -2.871}, {"member": "Sb", "r²SCAN+rVV10": -3.488, "PBEsol": -3.772, "RPBE": -2.611}, {"member": "Hf", "note": "Its own record lists a doubt, and the adatom is only metastable on the surface.", "r²SCAN+rVV10": -4.2, "PBEsol": -4.917, "RPBE": -3.351}, {"member": "W", "note": "Its own record lists a doubt, and the adatom is only metastable on the surface.", "r²SCAN+rVV10": -3.228, "PBEsol": -3.784, "RPBE": -2.564}, {"member": "Ir", "note": "Its own record lists a doubt, and the adatom is only metastable on the surface.", "r²SCAN+rVV10": -4.437, "PBEsol": -5.222, "RPBE": -3.598}, {"member": "Pt", "note": "Its own record lists a doubt, and the adatom is only metastable on the surface.", "r²SCAN+rVV10": -5.128, "PBEsol": -5.316, "RPBE": -3.954}, {"member": "Au", "r²SCAN+rVV10": -3.754, "PBEsol": -3.604, "RPBE": -2.482}, {"member": "Bi", "r²SCAN+rVV10": -3.172, "PBEsol": -3.521, "RPBE": -2.374}], "agreement": {"margin": 0.02, "all methods": {"on_each_member's_sign": {"agree": 26, "disagree": 0}, "on_each_pair's_order": {"agree": 276, "disagree": 38, "too_close_to_tell": 11}}, "PBEsol against r²SCAN+rVV10": {"on_each_member's_sign": {"agree": 26, "disagree": 0}, "on_each_pair's_order": {"agree": 282, "disagree": 33, "too_close_to_tell": 10}, "mean_difference": -0.346, "mean_absolute_difference_as_percent_of_the_mean_size": 11.1, "mean_absolute_difference_in_changes_between_members_as_percent_of_their_mean_size": 45.6}, "RPBE against r²SCAN+rVV10": {"on_each_member's_sign": {"agree": 26, "disagree": 0}, "on_each_pair's_order": {"agree": 283, "disagree": 31, "too_close_to_tell": 11}, "mean_difference": 0.824, "mean_absolute_difference_as_percent_of_the_mean_size": 24.6, "mean_absolute_difference_in_changes_between_members_as_percent_of_their_mean_size": 31.1}}}]}